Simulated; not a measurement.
{"formula": "ErPN2", "space_group": "P2_1/m", "property": "effective masses", "method": {"name": "r²SCAN without spin–orbit coupling or phonons, as the bare bands' conductivity masses, averaged over each edge's carriers at 300 K", "program": "Our DFT code and BoltzTraP2 26.3.1"}, "notes": ["A carrier's mass is the harmonic mean over directions.", "The distance to the next band is the least at one k-point, among the states within 0.1 eV of the edge.", "Real 4f levels, which are left out, can lie within the gap, and then take the place of a band edge.", "Coordinates of k are in the reciprocal axes of the conventional cell.", "The remaining notes are on the crystal's structure and ground state.", "Er is calculated as trivalent, with its 4f electrons held in the core, so their moment and levels are left out. Its PAW file is pslibrary's, regenerated with an added f projector that was set by agreement with VASP."], "caution": "Some of these results are doubtful; see the notes after them.", "structure": {"cell": {"a": 5.67, "b": 3.52, "c": 6.15, "beta": 112.87}, "sites": [["Er", "2e", 0.0572, 0.25, 0.2741], ["P", "2e", 0.4894, 0.25, 0.8812], ["N", "2e", 0.2071, 0.25, 0.6759], ["N", "2e", 0.7539, 0.25, 0.8417]], "relaxed_in": "r²SCAN", "starting_structure": "a calculated one from the Alexandria database"}, "values": {"electron_mass_mₑ": 0.31, "electron_masses_by_direction_mₑ": {"along b": 0.12, "at 11° from a": 0.95, "at 11° from the normal to the ab plane": 2.9}, "electron_density_of_states_mass_mₑ": 0.63, "effective_density_of_conduction_states_at_300_K_per_cm3": 1.2e+19, "conduction_bottom_at": "zone-boundary point k = (0.5, 0, 0)", "distance_to_the_next_conduction_band_eV": 1.89, "hole_mass_mₑ": 0.47, "hole_masses_by_direction_mₑ": {"along b": 0.21, "at 6° from a": 0.62, "at 6° from the normal to the ab plane": 12}, "hole_density_of_states_mass_mₑ": 1.5, "effective_density_of_valence_states_at_300_K_per_cm3": 4.5e+19, "valence_top_at": "Γ", "distance_to_the_next_valence_band_eV": 2.17}, "ground_state": {"method": "r²SCAN", "program": "our DFT code", "energy_above_hull_meV_per_atom": 120, "magnetic_order_without_4f_moments": "none"}, "notes_on_the_results": {"notes": ["HSE06 puts the valence top near k = (0.05, 0, 0.19), so the holes' masses may differ from these.", "The gap of these bands, 0.25 eV, is well under HSE06's, 0.82, so a light band's mass is probably too light.", "The remaining notes are on the crystal's structure and ground state.", "In r²SCAN, a gap as narrow as this crystal's is often half the real one, or less."], "on_the_method": {"known_error": "These bands' gap is far from HSE06's, which our tests don't cover, and a light band's mass can then be off by a factor of two or more."}}, "run_times": {"this_property": ["Our DFT code, r²SCAN single point with band energies, 2 runs (8 atoms, 200 k-points): 8 s (bands at 1 k-point) and 43 s (bands at 144 k-points) on 4 vCPUs (Intel Xeon).", "Our DFT code, r²SCAN single point with band energies, 4 runs (8 atoms, 200 k-points): from 7 s (bands at 320 k-points) to 10 s (bands at 257 k-points) on 16 vCPUs (Intel Xeon), summing to 33 s.", "BoltzTraP2, band interpolation and Boltzmann transport (8 atoms, 2 bands, 649 irreducible k-points): 7 s on 4 vCPUs (AMD EPYC).", "Together these used 13 vCPU-minutes."]}}